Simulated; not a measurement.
{"formula": "BaCaTe4", "space_group": "P4/nbm", "property": "relaxed structure and formation energy", "method": {"name": "r²SCAN+rVV10", "program": "dft", "known_error": "On compounds with a large volume per atom in our tests, it missed measured formation enthalpies by 0.06 eV per atom and volumes by 1.7% on average. Its competing phases and elements may have used any of our builds. Put on one zero, their energies agreed within 0.13 meV per atom in nine of ten, but about one magnetic run in fifty ended in another state."}, "notes": ["A learned potential took the relaxation's first steps, and DFT finished it. No distortion of lower symmetry was looked for, except any that an order of spins or orbitals brings, so the crystal may be unstable against one.", "The values with spin–orbit coupling rest on a further run, with no atom moved. All the others leave it out.", "The hull is built from a list of measured and predicted phases of these elements, in the same method. Most of those were relaxed by a learned potential and then loosely by DFT, which in a few left the potential's cell as it was.", "The formation energy is relative to bcc Ba, fcc Ca and trigonal Te.", "Our list of phases has no other structure of this formula, so none was compared."], "caution": "Some of these results are doubtful; see the notes after them.", "values": {"formation_energy_eV_per_atom": -1.331, "energy_above_hull_meV_per_atom": 34, "cohesive_energy_eV_per_atom": 3.74, "band_gap_eV": 0.49, "gap_is_direct": false, "least_direct_gap_eV": 1.2, "density_g_per_cm3": 5.5, "volume_Å3_per_atom": 34.6, "magnetic_order": "none", "formation_energy_with_spin_orbit_eV_per_atom": -1.324, "band_gap_with_spin_orbit_eV": 0.44, "least_direct_gap_with_spin_orbit_eV": 1.14, "dimensions_of_bonding": 3, "is_polar": false, "nearest_neighbours_Å": {"Te–Te": 2.79, "Ca–Te": 3.31, "Ba–Te": 3.56}, "neighbours": {"Ba": "8 Te at 3.56 Å", "Ca": "8 Te at 3.31 Å [CaTe₈ square antiprism]", "Te": "1 Te at 2.79 Å, 2 Ca at 3.31 Å and 2 Ba at 3.56 Å"}, "lowest_mixture_of_other_formulas": [{"formula": "BaTe3", "space_group": "P-42_1m", "share_of_atoms": 0.667, "formation_energy_eV_per_atom": -1.085, "structure_is_from": "the Materials Project"}, {"formula": "CaTe", "space_group": "Fm-3m", "share_of_atoms": 0.333, "formation_energy_eV_per_atom": -1.927, "structure_is_from": "the Materials Project"}], "energy_above_that_mixture_meV_per_atom": 34}, "structure": {"origin_choice": 2, "cell": {"a": 7.005, "c": 8.461}, "sites": [["Ba", "2a", 0.25, 0.25, 0], ["Ca", "2b", 0.25, 0.25, 0.5], ["Te", "8m", 0.1091, 0.8909, 0.2734]], "relaxed_in": "r²SCAN+rVV10", "before_relaxation": {"source": "a calculated one from the Alexandria database", "space_group": "P4/nbm", "origin_choice": 2, "cell": {"a": 7.034, "c": 8.635}, "sites": [["Ba", "2a", 0.25, 0.25, 0], ["Ca", "2b", 0.25, 0.25, 0.5], ["Te", "8m", 0.1077, 0.8923, 0.2743]]}}, "notes_on_the_results": {"notes": ["With a gap as narrow as this crystal's, r²SCAN+rVV10 can put the wrong valley lowest, as it does in Ge.", "Through its 8 Te, Ba shares faces with 2 Ca, edges with 4 Ba, and corners with 8 Ca. Through its 8 Te, Ca shares faces with 2 Ba, edges with 4 Ca, and corners with 8 Ba.", "The relaxed crystal is itself among the listed phases, one from Alexandria.", "No moments survive from a start with parallel spins.", "The band gap is indirect, from Γ to a point near k = (0.29, 0.25, 0.04). The least direct gap lies at Γ. Here k is in the reciprocal axes of the conventional cell.", "In r²SCAN+rVV10, a gap as narrow as this crystal's is often half the real one, or less."]}, "run_times": {"relaxation_and_ground_state": ["The learned potential PET-MAD, first guess at the structure, which DFT may not use (12 atoms): 21 s on 4 vCPUs (Intel Xeon).", "r²SCAN+rVV10 single point, 3 runs (12 atoms): from 10 s (36 k-points) to 46 s (96 k-points) on 4 vCPUs, summing to 68 s.", "r²SCAN+rVV10 relaxation (12 atoms, 48 k-points, 6 steps): 58 s on 4 vCPUs (AMD EPYC 7R43).", "r²SCAN+rVV10 single point with band energies, 2 runs (12 atoms, 64 k-points): 19 s (bands at 10 k-points) and 50 s (bands at 39 k-points) on 4 vCPUs.", "r²SCAN+rVV10+SOC single point with band energies (12 atoms, 36 k-points, bands at 11 k-points): 11 s on 16 vCPUs (AMD EPYC).", "Together these used 17 vCPU-minutes."]}}